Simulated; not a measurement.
{"formula": "TlSbP2S6", "space_group": "P2_1", "property": "phonon spectrum", "method": {"name": "harmonic phonons by finite displacements in r²SCAN+rVV10", "program": "The DFT code for the forces and phonopy 4.13 for the interpolation, with our own scripts for the force constants and sums", "known_error": "In our tests of r²SCAN on insulators without moments, the highest optical frequency at Γ, without any longitudinal shift, was typically 1.3% from the measured one (91 crystals) and the entropy at 298 K 1.2% (62), with nine in ten within about 6 and 4%, but one soft polar mode was 30% too low."}, "notes": ["The force constants are from frozen waves at 8 distinct wavevectors, on a superlattice that is at least 13 Å across.", "The LO–TO splitting is from Born charges and ε∞ found by perturbation theory with r²SCAN.", "The optical frequencies at Γ are without the shift of the longitudinal modes.", "The sums over the modes are given whether or not the crystal survives to each temperature, and leave out anharmonicity and thermal expansion.", "An instability between the calculated wavevectors could be missed, as could a weak one to a uniform strain.", "The Debye temperature is that of a Debye spectrum with the same mean frequency, and can lie far from the usual one, which rests on the sound waves.", "Wavevectors q are in the reciprocal axes of the conventional cell.", "The vibrations are calculated without spin–orbit coupling, which can shift them with such heavy atoms.", "The remaining notes are on the crystal's structure and ground state.", "The gap in r²SCAN+rVV10 is typically 20 to 30% too narrow, by our tests."], "caution": "Some of these results are doubtful; see the notes after them.", "values": {"has_imaginary_modes": false, "highest_frequency_cm-1": 666, "optical_frequencies_at_gamma_cm-1": [36, 38, 39, 40, 43, 54, 59, 60, 72, 75, 81, 86, 89, 90, 100, 113, 114, 122, 130, 134, 140, 147, 154, 154, 156, 162, 163, 182, 187, 194, 208, 219, 230, 234, 238, 248, 250, 271, 273, 289, 290, 302, 306, 369, 372, 435, 437, 511, 520, 534, 537, 552, 554, 588, 593, 655, 658], "highest_longitudinal_frequency_at_gamma_cm-1": 666, "frequencies_at_zone_boundary_cm-1": {"q = (0, 1/2, 1/2)": [25, 25, 33, 33, 37, 37, 46, 46, 57, 57, 65, 65, 75, 75, 87, 87, 99, 99, 111, 111, 127, 127, 138, 138, 148, 148, 161, 161, 170, 170, 188, 188, 197, 197, 226, 226, 236, 236, 250, 250, 273, 273, 291, 291, 309, 309, 369, 369, 435, 435, 519, 519, 540, 540, 553, 553, 590, 590, 660, 660], "q = (0, 0, 1/2)": [26, 28, 30, 32, 37, 41, 42, 48, 50, 58, 62, 67, 74, 82, 84, 88, 94, 100, 114, 120, 123, 132, 133, 142, 150, 152, 158, 162, 166, 167, 183, 190, 191, 209, 219, 230, 232, 244, 248, 250, 273, 281, 291, 291, 302, 306, 370, 371, 436, 439, 511, 521, 536, 536, 553, 553, 587, 594, 660, 666], "q = (0, 1/2, 0)": [27, 27, 34, 34, 37, 37, 49, 49, 57, 57, 65, 65, 76, 76, 85, 85, 96, 96, 111, 111, 127, 127, 136, 136, 148, 148, 157, 157, 171, 171, 188, 188, 195, 195, 226, 226, 235, 235, 250, 250, 271, 271, 291, 291, 310, 310, 369, 369, 436, 436, 519, 519, 541, 541, 554, 554, 590, 590, 659, 659], "q = (1/2, 0, 1/2)": [28, 32, 34, 38, 39, 41, 46, 57, 59, 64, 64, 68, 71, 78, 82, 88, 104, 105, 111, 114, 123, 125, 139, 140, 144, 156, 161, 165, 165, 166, 189, 191, 193, 204, 225, 226, 237, 240, 251, 251, 270, 273, 285, 292, 300, 306, 367, 372, 434, 436, 509, 519, 538, 539, 555, 556, 588, 604, 652, 656], "q = (1/2, 0, 0)": [28, 34, 34, 39, 41, 42, 49, 56, 58, 64, 64, 64, 70, 82, 86, 87, 103, 105, 111, 121, 123, 124, 137, 140, 148, 150, 160, 162, 166, 174, 189, 190, 197, 204, 226, 229, 237, 241, 249, 254, 269, 273, 287, 292, 298, 307, 366, 372, 434, 436, 509, 519, 536, 543, 553, 558, 589, 608, 649, 656], "q = (1/2, 1/2, 0)": [31, 31, 36, 36, 41, 41, 50, 50, 59, 59, 69, 69, 77, 77, 91, 91, 98, 98, 108, 108, 126, 126, 140, 140, 151, 151, 160, 160, 170, 170, 189, 189, 199, 199, 229, 229, 238, 238, 251, 251, 272, 272, 287, 287, 306, 306, 367, 367, 434, 434, 516, 516, 542, 542, 556, 556, 596, 596, 655, 655], "q = (1/2, 1/2, 1/2)": [31, 31, 36, 36, 37, 37, 53, 53, 63, 63, 68, 68, 77, 77, 89, 89, 96, 96, 106, 106, 125, 125, 139, 139, 152, 152, 160, 160, 168, 168, 189, 189, 199, 199, 228, 228, 236, 236, 250, 250, 272, 272, 287, 287, 307, 307, 367, 367, 434, 434, 516, 516, 542, 542, 556, 556, 595, 595, 656, 656]}, "dispersion_cm-1": {"(ζ, 0, 0)": {"ζ = 0": [0, 0, 0, 36, 38, 39, 40, 43, 55, 59, 60, 75, 79, 81, 89, 90, 97, 100, 113, 122, 125, 130, 134, 143, 148, 154, 156, 158, 162, 163, 182, 187, 194, 209, 226, 230, 234, 239, 250, 251, 271, 273, 289, 293, 302, 306, 369, 372, 435, 437, 511, 520, 534, 542, 553, 554, 588, 607, 655, 658], "ζ = 1/4*": [20, 24, 33, 35, 38, 40, 42, 49, 56, 59, 62, 72, 76, 82, 87, 90, 100, 101, 111, 121, 125, 127, 136, 141, 149, 152, 159, 159, 162, 169, 186, 188, 195, 207, 226, 230, 236, 240, 249, 253, 270, 273, 287, 294, 300, 306, 368, 372, 434, 437, 510, 519, 535, 542, 553, 556, 588, 607, 652, 657], "ζ = 1/2": [28, 34, 34, 39, 41, 42, 49, 56, 58, 64, 64, 64, 70, 82, 86, 87, 103, 105, 111, 121, 123, 124, 137, 140, 148, 150, 160, 162, 166, 174, 189, 190, 197, 204, 226, 229, 237, 241, 249, 254, 269, 273, 287, 292, 298, 307, 366, 372, 434, 436, 509, 519, 536, 543, 553, 558, 589, 608, 649, 656]}, "(0, ζ, 0)": {"ζ = 0": [0, 0, 0, 36, 38, 39, 42, 43, 54, 59, 60, 72, 75, 82, 86, 89, 91, 106, 114, 114, 126, 130, 136, 140, 147, 154, 155, 157, 163, 165, 182, 188, 194, 208, 219, 230, 234, 238, 249, 250, 271, 274, 290, 290, 306, 314, 369, 372, 437, 437, 517, 520, 537, 539, 552, 556, 588, 593, 655, 662], "ζ = 1/4*": [16, 23, 24, 35, 37, 39, 44, 45, 56, 57, 62, 69, 78, 80, 84, 89, 91, 103, 112, 112, 127, 128, 134, 139, 147, 152, 155, 158, 167, 169, 182, 190, 192, 203, 221, 230, 234, 237, 249, 250, 271, 273, 291, 291, 307, 313, 368, 371, 436, 437, 518, 519, 539, 540, 553, 555, 588, 592, 656, 662], "ζ = 1/2": [27, 27, 34, 34, 37, 37, 49, 49, 57, 57, 65, 65, 76, 76, 85, 85, 96, 96, 111, 111, 127, 127, 136, 136, 148, 148, 157, 157, 171, 171, 188, 188, 195, 195, 226, 226, 235, 235, 250, 250, 271, 271, 291, 291, 310, 310, 369, 369, 436, 436, 519, 519, 541, 541, 554, 554, 590, 590, 659, 659]}, "(0, 0, ζ)": {"ζ = 0": [0, 0, 0, 36, 38, 39, 40, 43, 59, 60, 65, 72, 76, 81, 86, 90, 93, 100, 113, 121, 122, 134, 136, 143, 148, 154, 156, 162, 162, 167, 182, 187, 194, 208, 219, 230, 234, 243, 249, 250, 273, 281, 289, 293, 302, 306, 369, 372, 435, 439, 511, 521, 534, 538, 553, 554, 588, 594, 658, 666], "ζ = 1/4*": [15, 18, 25, 35, 36, 38, 41, 43, 58, 59, 63, 71, 73, 83, 85, 88, 94, 101, 114, 120, 123, 133, 135, 143, 149, 153, 157, 162, 164, 166, 182, 188, 193, 209, 219, 230, 233, 244, 249, 250, 273, 281, 289, 293, 302, 306, 370, 372, 435, 439, 511, 521, 535, 537, 553, 554, 587, 594, 659, 666], "ζ = 1/2": [26, 28, 30, 32, 37, 41, 42, 48, 50, 58, 62, 67, 74, 82, 84, 88, 94, 100, 114, 120, 123, 132, 133, 142, 150, 152, 158, 162, 166, 167, 183, 190, 191, 209, 219, 230, 232, 244, 248, 250, 273, 281, 291, 291, 302, 306, 370, 371, 436, 439, 511, 521, 536, 536, 553, 553, 587, 594, 660, 666]}}, "density_of_states": {"bin_width_cm-1": 40, "percent_of_modes": [9, 14, 10, 12, 10, 7, 7, 7, 0, 3, 3, 0, 3, 7, 3, 1, 3]}, "mean_frequency_cm-1": 234, "mean_frequency_by_element_cm-1": {"Tl": 41, "Sb": 98, "P": 404, "S": 232}, "debye_temperature_of_the_mean_frequency_K": 449, "widest_gap_cm-1": 70, "branch_groups": [{"branches": 30, "range_cm-1": [0, 174], "kinetic_energy_percent": {"S": 54, "Tl": 20, "Sb": 18}}, {"branches": 4, "range_cm-1": [182, 210], "kinetic_energy_percent": {"S": 85, "P": 12}}, {"branches": 6, "range_cm-1": [218, 254], "kinetic_energy_percent": {"S": 76, "P": 22}}, {"branches": 6, "range_cm-1": [269, 314], "kinetic_energy_percent": {"S": 85, "P": 11}}, {"branches": 2, "range_cm-1": [366, 372], "kinetic_energy_percent": {"S": 78, "P": 22}}, {"branches": 2, "range_cm-1": [434, 439], "kinetic_energy_percent": {"S": 77, "P": 23}}, {"branches": 2, "range_cm-1": [509, 521], "kinetic_energy_percent": {"P": 69, "S": 31}}, {"branches": 2, "range_cm-1": [534, 543], "kinetic_energy_percent": {"P": 67, "S": 33}}, {"branches": 2, "range_cm-1": [552, 558], "kinetic_energy_percent": {"P": 60, "S": 40}}, {"branches": 2, "range_cm-1": [587, 608], "kinetic_energy_percent": {"P": 62, "S": 38}}, {"branches": 2, "range_cm-1": [649, 666], "kinetic_energy_percent": {"P": 63, "S": 36}}], "zero_point_energy_meV_per_atom": 43.5, "vibrational_free_energy_meV_per_atom": {"50 K": 42, "100 K": 38, "200 K": 18, "298 K": -11, "600 K": -140, "1000 K": -369}, "vibrational_entropy_J_per_K_mol_atoms": {"50 K": 5.6, "100 K": 12.9, "200 K": 24.2, "298 K": 32.4, "600 K": 48.5, "1000 K": 60.9}, "isochoric_heat_capacity_J_per_K_mol_atoms": {"50 K": 7.7, "100 K": 13.4, "200 K": 19.1, "298 K": 21.6, "600 K": 24.0, "1000 K": 24.6}, "isochoric_specific_heat_at_298_K_J_per_g_K": 0.373, "mean_on_site_force_constant_N_per_m": {"Tl": 24, "Sb": 103, "P": 370, "S": 144}, "rms_displacement_along_one_axis_at_298_K_Å": null, "rms_displacement_along_one_axis_at_0_K_Å": null, "rms_displacement_by_axis_at_298_K_Å": null}, "structure": {"cell": {"a": 6.592, "b": 7.667, "c": 9.597, "beta": 91.13}, "sites": [["Tl", "2a", 0.1898, 0, 0.006], ["Sb", "2a", 0.3159, 0.7119, 0.4834], ["P", "2a", 0.1939, 0.2917, 0.3259], ["P", "2a", 0.3002, 0.5106, 0.1916], ["S", "2a", 0.0707, 0.7062, 0.7529], ["S", "2a", 0.0897, 0.6964, 0.2291], ["S", "2a", 0.1683, 0.4069, 0.5206], ["S", "2a", 0.3309, 0.4247, 0.0003], ["S", "2a", 0.4123, 0.1014, 0.3245], ["S", "2a", 0.441, 0.0863, 0.6991]], "relaxed_in": "r²SCAN+rVV10", "starting_structure": "a calculated one from the Materials Project"}, "ground_state": {"method": "r²SCAN+rVV10", "program": "dft", "energy_above_hull_meV_per_atom": 0, "magnetic_order": "none"}, "notes_on_the_results": {"notes": ["No mode is imaginary at the wavevectors that were calculated. Between them the interpolation dips to 5i cm⁻¹ in a few modes, which is probably its own error. Calculated directly at q = (1/6, 0, −1/6), where it gave 5i, the lowest mode is 16 cm⁻¹.", "The zone's boundary is listed only where a wave doubles the cell. The softest mode there has 64% of its kinetic energy on Tl, 20% on S and 10% on Sb. Tl moves furthest.", "The displacements are unsettled and may be far off, and the sums at 50 to 200 K are less sure than the rest, since they rest on the longest waves, which the interpolation makes too soft.", "The dispersion's lines are in the reciprocal axes of the conventional cell, and run from Γ up to the wave that doubles the primitive cell. A point with * is interpolated, which is least sure for the lowest branches, and can make a real mode imaginary. At ζ = 0 the longitudinal modes have their shift for that direction. Here the interpolation may well make the lowest modes too soft."]}, "run_times": {"this_property": ["r²SCAN+rVV10 single point, 302 runs: from 8 s (20 atoms, 64 k-points) to 4.4 min (120 atoms, 12 k-points) on 16 vCPUs, summing to 3.2 h.", "r²SCAN DFPT permittivity and Born charges with their ground state (20 atoms, 36 k-points, further k-points of its own for the field's response): 11 min on 4 vCPUs (AMD EPYC 7R43).", "phonopy, phonon spectrum and thermal properties from given force constants (20 atoms): 6 s on 4 vCPUs (AMD EPYC).", "phonopy, phonon density of states from given force constants (20 atoms): 3 s on 4 vCPUs (AMD EPYC).", "phonopy, phonon dispersion from given force constants (20 atoms): 2 s on 4 vCPUs (AMD EPYC).", "Together these used 53 vCPU-hours."]}}